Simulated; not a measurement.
{"formula": "BeAs2", "space_group": "C2/c", "property": "large polarons", "method": {"name": "r²SCAN, by Fröhlich's model and Feynman's solution of it, from the band masses, the Born charges and the vibrations at Γ", "program": "dft", "known_error": "In our tests on six simple semiconductors and halides, the electrons' coupling lay within 20% of the value that follows from measurements in five (listed by Devreese, arXiv:cond-mat/0004497) and was half of it in CuCl (whose measured phonon we took from memory), and holes, edges of d or f bands and compounds of Pb, Bi or Po weren't tested."}, "notes": ["Spin–orbit coupling is left out. Where an edge is made of the levels of As, other than s levels, it can change that carrier's mass severalfold, and the other values change with the mass.", "Masses are in electron masses, at the polar phonons' energy from each band edge, and α is the Fröhlich coupling. The model leaves out short-range forces, which can trap a carrier whatever its α.", "Here k is in the reciprocal vectors of the cell that is given."], "caution": "Some of these results are doubtful; see the notes after them.", "values": {"electron_frohlich_coupling": null, "electron_polaron_binding_meV": null, "electron_polaron_mass_m_e": null, "hole_frohlich_coupling": 0.017, "hole_polaron_binding_meV": 0.88, "hole_polaron_mass_m_e": 0.25, "mean_longitudinal_polar_phonon_meV": 53}, "structure": {"cell": {"a": 10.694, "b": 10.692, "c": 8.369, "beta": 108.61}, "sites": [["Be", "8f", 0.0826, 0.1862, 0.0755], ["Be", "8f", 0.17, 0.4389, 0.4242], ["As", "4e", 0, 0.0746, 0.25], ["As", "4e", 0, 0.5503, 0.25], ["As", "8f", 0.0798, 0.3125, 0.5705], ["As", "8f", 0.1691, 0.0627, 0.9273], ["As", "8f", 0.2381, 0.3122, 0.2504]], "relaxed_in": "r²SCAN", "starting_structure": "a guess, made by putting other elements into another crystal's structure, and relaxing or resizing it with learned potentials"}, "ground_state": {"method": "r²SCAN", "program": "dft", "energy_above_hull_meV_per_atom": 0, "magnetic_order": "none"}, "notes_on_the_results": {"notes": ["ε∞ is 11.55 and ε₀ is 11.8, and 1/ε∞ − 1/ε₀, as a mean over directions, is 0.00186. The longitudinal polar modes that screen most lie between 24 and 73 meV. One mean stands for them only roughly.", "Electrons, at Γ: the conductivity mass is 0.34, and α uses ⟨√m⟩² = 0.49. Summed over the polar modes, α is 0.02, and with a mean phonon of 53 meV the length √(ħ/2mω) is 12.1 Å. The polaron is bound by 1.1 meV, and its mass is 0.34. With the band's anisotropy, the coupling is taken to add to the polaron's mass as α = 0.04 would in a round band. By direction and band, the masses run from about 0.12 to 4.6 or more, so one mass stands for them only roughly. None of these numbers for the electrons counts as a value, since in r²SCAN another valley at a point near k = (0.28, 0, −0.55), or a flat stretch of the band, lies within 0.05 eV of their edge, and the model leaves that out.", "Holes, at Γ: the conductivity mass is 0.25, and α uses ⟨√m⟩² = 0.29, over 2 bands. Summed over the polar modes, α is 0.02, and with a mean phonon of 53 meV the length √(ħ/2mω) is 15.7 Å. The polaron is bound by 0.88 meV, and its mass is 0.25. By direction and band, the masses run from about 0.096 to 1.1 or more, so one mass stands for them only roughly.", "With so narrow a calculated gap, ε∞ and a light band's mass can be far off, and the polarons' values with them.", "The remaining notes are on the crystal's structure and ground state.", "At its size, the gap in r²SCAN is typically 20 to 40% too narrow, by our tests, and can be under half the real one."]}, "run_times": {"this_property": ["r²SCAN DFPT Γ-point phonons, permittivity and Born charges with their ground state (24 atoms, 100 k-points, further k-points of its own for the field's response): 5.8 min on 16 vCPUs (AMD EPYC).", "r²SCAN single point with band energies, 4 runs (24 atoms, 48 k-points): from 9 s (bands at 10 k-points) to 33 s (bands at 105 k-points) on 16 vCPUs (AMD EPYC), summing to 63 s.", "Together these used 1.8 vCPU-hours."]}}